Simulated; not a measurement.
{"formula": "V2W5Mo5", "space_group": "C2/m", "property": "Bader charges", "method": {"name": "r²SCAN, with Bader's analysis of the density", "program": "our DFT code", "known_error": "In our tests on over 100 crystals, our DFT code's and VASP's mean charges of an element differed by 0.01 e in the median, and by about 0.3 e at most, in perchlorates, where our DFT code's match a calculation with all the electrons."}, "notes": ["Sites are numbered by element in the order of the structure's list, and are given only where an element's atoms differ by 0.05 e or more.", "A Bader charge is not an oxidation state: in a salt it's usually smaller, and in an alloy it also counts how the atoms share the space.", "Our own script averages the atoms' charges, and gives any maximum of the density on a bond between two like atoms of a non-metal or metalloid to those atoms.", "Electrons between the atoms, as in an electride, count as an atom's unless the density has a maximum there.", "The values leave out spin–orbit coupling."], "values": {"mean_charges_e": {"V": 0.79, "W": -0.29, "Mo": -0.03}, "charges_of_unlike_sites_e": {"W1": -0.19, "W2": -0.25, "W3": -0.38, "Mo1": -0.07, "Mo2": 0.07, "Mo3": -0.1}, "mean_basin_volumes_Å3": {"V": 10.4, "W": 17.2, "Mo": 15.4}}, "structure": {"cell": {"a": 13.279, "b": 4.428, "c": 7.659, "beta": 125.21}, "sites": [["V", "4i", 0.1677, 0, 0.8365], ["W", "2a", 0, 0, 0], ["W", "4i", 0.083, 0, 0.4187], ["W", "4i", 0.2506, 0, 0.2487], ["Mo", "2d", 0, 0.5, 0.5], ["Mo", "4i", 0.3331, 0, 0.6682], ["Mo", "4i", 0.4139, 0, 0.0829]], "relaxed_in": "r²SCAN", "starting_structure": "a calculated one from the Alexandria database"}, "ground_state": {"method": "r²SCAN", "program": "our DFT code", "energy_above_hull_meV_per_atom": 12, "magnetic_order": "none"}, "run_times": {"this_property": ["Our DFT code, r²SCAN single point with Bader charges (12 atoms, 540 k-points): 25 s on 16 vCPUs (AMD EPYC)."]}}